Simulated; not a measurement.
{"formula": "HgCd7Te8", "space_group": "F-43m", "property": "point defect", "of": {"defect": "interstitial Cd"}, "method": {"name": "HSE06 supercell at one k-point, with the atoms relaxed from where r²SCAN+rVV10 left them after a search in PBEsol, and corrected for its size, with r²SCAN+rVV10's changes of energy in a larger supercell of 128 atoms", "program": "VASP 6.6.1, with our DFT code for the band gap and the permittivities, and pydefect 0.10.1 for the correction", "known_error": "This sort of defect wasn't checked systematically, but donors' levels deeper than 0.1 eV were 0.3 eV from measured ones on average, and anion vacancies' 0.5 eV; those tests had no larger supercell and no relaxation in the hybrid."}, "notes": ["Charges from +2 to 0 were calculated, in a supercell of 64 atoms whose images lie 13.0 Å apart. There, at one mean-value k-point, away from Γ, VASP relaxed 23 defect structures with PBEsol, and then, with r²SCAN+rVV10, the best at each charge that the defect held. A relaxation stops, often at its first step in the second functional, once it is predicted to gain under 4 meV more in the first or 8 meV in the second, and that gain is counted. One that runs out of steps may have up to 50 meV left. The size correction (after Kumagai and Oba) uses a static permittivity of 11.7.", "Only its likeliest places were calculated, so a lower one may have been missed. Only the nearest neighbours are listed, so longer bonds may be left out.", "A shallow level's depth isn't the hybrid's own, since the model takes its mass and permittivity from the study in r²SCAN.", "The remaining notes are on the crystal's structure and ground state.", "Without spin–orbit coupling, a narrow gap in r²SCAN+rVV10 of a compound of Sb, Te, Hg or Tl can be too wide as well as too narrow.", "With spin–orbit coupling a gap in r²SCAN+rVV10 is usually too narrow, so it needn't be nearer the real one than the gap without."], "caution": "Some of these results are doubtful; see the notes after them.", "structure": {"cell": {"a": 13.037}, "sites": [["Hg", "4a", 0, 0, 0], ["Cd", "4b", 0.5, 0.5, 0.5], ["Cd", "24g", 0.0003, 0.25, 0.25], ["Te", "16e", 0.375, 0.375, 0.375], ["Te", "16e", 0.8747, 0.8747, 0.8747]], "relaxed_in": "r²SCAN+rVV10", "starting_structure": "an ordered model of a disordered alloy, made by putting other elements into a structure from the Materials Project or the Crystallography Open Database and relaxing it with the learned potential PET-OMat"}, "values": {"host_band_gap_eV": 1.28, "stable_charges": [2, 1, 0], "further_charges_may_be_stable": true, "transition_levels": [{"charges": "+2/+1", "above_valence_band_eV": 1.24, "below_conduction_band_eV": 0.04, "kind": "shallow donor"}, {"charges": "+1/0", "above_valence_band_eV": 1.28, "below_conduction_band_eV": 0.0, "kind": "shallow donor"}]}, "ground_state": {"method": "r²SCAN+rVV10", "program": "our DFT code", "energy_above_hull_meV_per_atom": 2, "magnetic_order": "none"}, "notes_on_the_results": {"notes": ["VASP then relaxed the perfect cell and three of the defect's structures in HSE06, on the same lattice but without dispersion forces. The perfect cell's atoms moved by up to 0.01 Å, which gained 0.01 eV, and the defect's structures were given the same moves beforehand. The valence-band top is the perfect cell's highest level, moved by r²SCAN's step from its k-point to the true top, and the gap of 1.3 eV is HSE06's by our DFT code. These values leave out spin–orbit coupling, which narrows the ground state's gap by 0.25 eV.", "With r²SCAN+rVV10, VASP also relaxed the states that are stable or nearly so in a larger supercell, of 128 atoms whose images lie 18.4 Å apart, and corrected them likewise. That changed their energies by +0.06 eV at +2, +0.02 eV at +1 and +0.01 eV at 0. HSE06 wasn't run in that cell, and its energies at those charges are given the same changes.", "As the Fermi level rises through the gap, the defect's charge goes from +2 to +1, then 0. (+2/+1) is shallow: no deeper state of its electron was found, and a hydrogen-like model with a calculated band mass of 0.097 free-electron masses binds it by roughly 0.039 eV. (+1/0) is shallow: no deeper state of its electron was found, and a hydrogen-like model with a calculated band mass of 0.097 free-electron masses binds it by under 0.01 eV. No negative state was found to be stable in the gap.", "Counting from the valence-band top, the study from r²SCAN+rVV10's energies, in the same gap, has (+2/+1) shallow, about 0.039 eV from the conduction-band bottom by a hydrogen-like model; (+1/0) shallow, under 0.01 eV from the conduction-band bottom by a hydrogen-like model.", "At a charge of +2, it has 4 Te at 2.87 Å and 6 Cd at 3.33 to 3.37 Å.", "At a charge of 0 it can rearrange, but the best such structure that was found misses being stable by 0.43 eV where it comes nearest: it has 4 Cd at 2.89 to 2.96 Å and 6 Te at 3.29 to 3.39 Å.", "The defect's own relaxation in HSE06 gained 0.02 eV at +2, 0.00 eV at +1 and 0.01 eV at 0.", "No run was made at a negative charge, since the search stops where PBEsol shows no level of the defect's own for more electrons, so such a state isn't ruled out.", "The remaining notes are on the crystal's structure and ground state.", "The ground state's band edges weren't searched for again with spin–orbit coupling, so its gap with that may be too wide."]}, "run_times": {"this_property": ["Our DFT code, r²SCAN single point, 2 runs (16 atoms): 5 s (16 k-points) and 16 s (4×4×4 k-mesh) on 4 vCPUs (AMD EPYC).", "Our DFT code, r²SCAN single point with band energies (16 atoms, 4×4×4 k-mesh, bands at 20 k-points): 15 s on 16 vCPUs (AMD EPYC).", "Our DFT code, r²SCAN single point with band energies, 2 runs (16 atoms, 4×4×4 k-mesh): 23 s (bands at 2 k-points) and 26 s (bands at 4 k-points) on 4 vCPUs (AMD EPYC).", "Our DFT code, HSE06 single point with band energies (16 atoms, 3×3×3 k-mesh, bands at 1 k-point): 93 s on 16 vCPUs (AMD EPYC).", "Our DFT code, r²SCAN DFPT Γ-point phonons, permittivity and Born charges with their ground state (16 atoms, 4×4×4 k-mesh, further k-points of its own for the field's response): 3.0 min on 16 vCPUs (AMD EPYC).", "pydefect, finite-size charge corrections, 19 runs: 2 to 3 s each on 4 vCPUs, summing to 44 s.", "Its runs, timed or not, include those on the perfect crystal, and the semilocal search for the defect's structures."]}}